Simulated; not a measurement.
{"formula": "Eu2FeSbO6", "space_group": "C2/m", "property": "plasma frequency and Fermi velocity", "method": {"name": "r²SCAN+U (U = 2.5 eV on Fe)", "program": "The DFT code and BoltzTraP2 26.3.1", "known_error": "In our tests on 28 metals, its plasma frequencies missed the measured ones by 13% in the median and were mostly too high, most of all in the magnets Fe and FeSn, at 1.7 and 2.6 times the measured."}, "notes": ["BoltzTraP2 interpolated the bands from 1233 irreducible k-points. The sums over the Fermi surface are at 300 K, without spin–orbit coupling. The plasma frequency is Drude's, unscreened. All electrons are taken to have one mean free path λ, which isn't calculated. Correlations that make electrons heavier are left out.", "These figures depend on the U, and this method can leave a real Mott insulator metallic.", "These are the figures of the magnetic order that is given, and can change much with that order.", "The remaining notes are on the crystal's structure and ground state.", "r²SCAN can make the volume of a compound of divalent Eu 5% too small. It also binds trivalent Eu too weakly, by about 0.6 eV for each Eu atom beyond its usual error, in our test against measurement.", "r²SCAN+U can choose the wrong magnetic order, or give one to a crystal that really has none.", "With a U, an order of the d orbitals can distort a crystal far more than it really does."], "caution": "Some of these results are doubtful; see the notes after them.", "structure": {"cell": {"a": 9.638, "b": 5.621, "c": 5.728, "beta": 125.47}, "sites": [["Eu", "4i", 0.2497, 0, 0.7361], ["Fe", "2a", 0, 0, 0], ["Sb", "2d", 0, 0.5, 0.5], ["O", "4i", 0.2566, 0, 0.1628], ["O", "8j", 0.0545, 0.2553, 0.3175]], "relaxed_in": "r²SCAN+U (U = 2.5 eV on Fe)", "starting_structure": "a calculated one from the Alexandria database"}, "values": {"plasma_frequency_eV": 0.49, "rms_fermi_velocity_1e5_m_per_s": 0.3, "resistivity_times_mean_free_path_1e-16_ohm_m2": 65.3, "lowest_plasma_frequency_eV": 0.38, "highest_plasma_frequency_eV": 0.58, "resistivity_times_mean_free_path_along_best_axis_1e-16_ohm_m2": 50.0, "resistivity_times_mean_free_path_along_worst_axis_1e-16_ohm_m2": 101, "spin_polarisation_of_current_percent": 100}, "ground_state": {"method": "r²SCAN+U", "program": "dft", "energy_above_hull_meV_per_atom": 24, "magnetic_order": "ferrimagnetic", "kind_of_order_is_decided_in_this_method": false}, "notes_on_the_results": {"notes": ["The plasma frequency is 0.58 eV at 6° from a, 0.50 along b and 0.38 at 6° from the normal to the ab plane, with a root mean square of 0.49.", "The resistivity times λ is 50.0 × 10⁻¹⁶ Ω m² at 4° from a, 62.4 along b and 101 at 4° from the normal to the ab plane, with a harmonic mean of 65.3.", "The mean plasma frequency is 0.49 eV for the majority spin and 0.00 eV for the minority spin, which add in squares. In these sums the two spins have 1.27 and 0.00 states per eV and atom. With one relaxation time, the current's spin polarisation is 100%, in favour of the majority spin.", "r²SCAN+U puts europium's filled 4f states too high, so the real crystal may be a semiconductor, with no Fermi surface.", "The remaining notes are on the crystal's structure and ground state.", "The crystal's relaxation began in space group Fm-3m with 10 atoms in the primitive cell, and didn't keep that symmetry.", "The crystal lies 24 meV per atom above another structure of this formula, one built by analogy in space group P2_1/c.", "Its Eu has a moment of about 6 μB, which marks it as trivalent, or nearly so. The real trivalent ion has no moment in its ground state, since its orbital moment, which is left out here, cancels its spin. r²SCAN+U also puts its one empty majority-spin 4f level at or just above the Fermi level, which closes any real gap or makes it far too narrow.", "The magnetic order is undecided, since the lowest states are too close to rank with confidence.", "r²SCAN puts europium's filled 4f states too high, which often closes a gap, and then makes its magnetic order unreliable. In that functional the crystal's electrons nearly fill whole bands, so the real one may well be a semiconductor."]}, "run_times": {"this_property": ["r²SCAN+U single point with band energies, 6 runs (10 atoms, 9×9×9 k-mesh, spin-polarised): from 19 s (bands at 616 k-points) to 1.9 min (bands at 617 k-points) on 16 vCPUs, summing to 4.3 min.", "BoltzTraP2, band interpolation and Boltzmann transport, 3 runs (10 atoms, 8 bands): from 5 s (163 irreducible k-points) to 10 s (1,233 irreducible k-points) on 4 vCPUs (Intel Xeon), summing to 20 s.", "Together these used 70 vCPU-minutes."]}}